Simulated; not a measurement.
{"material": "amorphous Ga₁₁Te₈₉", "nominal_atomic_percent": {"Ga": 11.0, "Te": 89.0}, "how_its_cells_were_made": "A learned potential (a NEP) cooled 6 melts of about 100 atoms (starting temperature 1200 K) at 0.7 K/ps, under 0.3 GPa, and another, PET-MAD, annealed them. VASP, in r²SCAN+rVV10 without spin, then relaxed each glass's atoms and volume at 0 K. The melts were cooled under a load, which was chosen to bring six trial glasses near their measured densities. So fast a quench leaves more disorder than a real glass has, and the composition may really crystallise or unmix.", "cell": "Number 1 of 6. One cell's values scatter about the glass's.", "atoms_in_the_cell": {"Ga": 12, "Te": 92}, "structure": {"method": "A learned potential's quench, last relaxed in r²SCAN+rVV10 by our DFT code.", "cubic_cell_side_angstrom": 15.587, "positions_angstrom": {"Ga": [[9.66, 11.42, 12.97], [12.14, 15.14, 11.98], [1.04, 9.92, 4.77], [11.44, 11.93, 0.62], [13.26, 6.55, 12.57], [7.05, 0.32, 15.51], [14.48, 9.17, 7.67], [1.34, 9.62, 10.84], [9.98, 2.28, 14.17], [10.46, 2.18, 9.67], [13.37, 3.38, 1.21], [4.69, 4.01, 5.05]], "Te": [[0.71, 3.68, 4.27], [14.52, 8.46, 5.21], [0.32, 7.68, 9.37], [15.32, 11.83, 7.84], [12.26, 9.31, 9.01], [7.76, 11.14, 11.18], [4.47, 13.12, 13.59], [3.8, 10.44, 10.54], [12.46, 5.96, 10.12], [6.94, 1.91, 7.51], [2.27, 7.02, 7.09], [11.13, 4.71, 4.4], [3.17, 2.87, 3.27], [7.6, 7.65, 5.08], [14.14, 9.25, 0.02], [7.13, 11.06, 5.71], [13.68, 0.09, 9.89], [7.17, 3.51, 4.42], [13.53, 15.26, 14.16], [5.23, 8.05, 10.67], [3.91, 13.11, 7.07], [10.02, 7.71, 6.49], [11.46, 5.92, 14.36], [9.84, 0.86, 11.92], [4.92, 10.59, 3.81], [9.85, 5.87, 10.94], [0.81, 3.97, 10.11], [3.47, 15.44, 5.56], [8.83, 8.8, 8.86], [6.54, 11.26, 1.66], [12.04, 13.15, 2.91], [15.36, 11.76, 10.65], [11.62, 9.31, 1.09], [2.09, 12.49, 0.83], [5.85, 0.22, 9.45], [3.72, 5.24, 12.32], [9.17, 14.53, 3.86], [1.19, 15.12, 0.88], [13.26, 9.23, 12.74], [14.8, 12.51, 2.22], [11.16, 10.93, 6.99], [12.77, 13.13, 7.64], [10.58, 8.92, 13.02], [13.0, 2.84, 9.99], [1.63, 11.82, 13.76], [1.16, 0.47, 6.98], [9.17, 13.16, 9.84], [1.2, 14.89, 10.85], [6.5, 15.09, 4.01], [10.01, 0.33, 7.83], [3.73, 13.7, 10.94], [13.43, 12.52, 14.53], [1.2, 8.94, 13.43], [12.66, 1.26, 2.43], [12.44, 3.3, 14.29], [4.05, 6.02, 14.93], [11.48, 12.59, 11.41], [5.5, 14.49, 1.51], [6.07, 2.73, 15.05], [7.41, 8.32, 14.42], [6.89, 14.64, 13.14], [1.13, 4.04, 7.3], [0.57, 12.52, 4.62], [0.19, 5.91, 13.14], [2.95, 0.74, 14.68], [2.38, 1.94, 11.03], [6.05, 1.55, 12.06], [4.65, 5.56, 8.86], [9.65, 0.39, 0.41], [1.0, 2.49, 13.78], [8.76, 4.11, 9.02], [2.78, 9.92, 6.76], [12.92, 5.64, 2.44], [6.2, 9.0, 8.13], [6.24, 4.61, 11.07], [4.22, 6.64, 4.93], [12.31, 0.94, 6.32], [4.71, 8.65, 14.52], [2.21, 9.29, 2.45], [7.62, 5.85, 2.97], [15.32, 6.23, 0.33], [10.13, 2.32, 2.57], [0.41, 3.33, 0.86], [2.47, 6.53, 2.73], [9.71, 11.78, 4.19], [6.63, 13.23, 7.53], [15.28, 1.04, 4.76], [4.22, 3.04, 7.49], [9.07, 12.47, 15.23], [12.45, 3.64, 6.63], [8.07, 8.88, 1.46], [8.33, 4.27, 14.46]]}}, "density": {"method": "The volume that VASP's r²SCAN+rVV10 gave after the learned potential's quench.", "known_error": "It was about 4% under the measured density in 32 chalcogenide glasses and films.", "g_per_cm3": 5.51}, "thermal_conductivity": {"method": "Calculated by the harmonic theory of Allen and Feldman, in r²SCAN+rVV10 without spin, by our plane-wave PAW DFT code. That relaxed the cell's atoms again at its volume, to 0.003 eV/Å, and found its force constants by perturbation theory, at 420 eV and Γ. They were interpolated to 4×4×4 wavevectors. The long-ranged forces of the Born charges are left out in this cell, where the filled and empty levels at that k-point, which may be a defect's, lie within 0.5 eV, and the levels there are smeared by 0.05 eV. A mode's diffusivity sums its couplings to the others by the heat flux, and we gave that sum's delta function a Gaussian's standard deviation of 0.25 meV, which is four spacings of the lower half of the modes. The modes have Bose–Einstein statistics, and the structure is frozen at every temperature. Anharmonicity, the long free paths of sound waves, any electrons' heat and a film's interfaces are left out.", "known_error": "It usually reads low, and it failed its check on changes. For about 35 chalcogenide glasses and films at room temperature, it gave a median of about 0.75 of the measured value, and 0.6 to 1.15 for eight in ten. Most bulk selenides read about 0.7, as did Ge₂Sb₂Te₅, the best-measured film, while one laboratory's films and two Te-rich glasses mostly read high. It followed the changes among bulk Ge–Ga–Se glasses, but among like tellurides it did worse than assuming none. Other temperatures are unchecked, and many such glasses soften or crystallise below 600 K.", "cautions": ["Some of these results are doubtful; see the notes after them."], "at_300_k_w_per_m_k": 0.134, "along_x_y_and_z_at_300_k_w_per_m_k": [0.134, 0.136, 0.131], "by_temperature_w_per_m_k": {"100 K": 0.127, "150 K": 0.131, "200 K": 0.133, "250 K": 0.133, "300 K": 0.134, "400 K": 0.134, "500 K": 0.134, "600 K": 0.134}, "notes_on_the_results": {"cautions": ["In this cell, some interpolated modes away from Γ are imaginary, and are left out."]}}, "run_times": ["r²SCAN+rVV10 relaxation, perturbation theory and Allen–Feldman sums in our DFT code (104 atoms): 5,792 s on 16 vCPUs (AMD EPYC)."]}